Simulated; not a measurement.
{"formula": "CdSiAs2", "space_group": "I-42d", "property": "the gap and the moments in a hybrid functional", "method": {"name": "a hybrid functional, starting from the crystal as relaxed in r²SCAN", "program": "dft", "settings": {"hybrid": "B3LYP"}, "run_in": "B3LYP", "as_run": ["The DFT code calculated the crystal as relaxed in r²SCAN, with no atom moved, in B3LYP, which has 20% exact exchange at every range, with parameters fitted to molecules."], "in_general": "Bands and any moments are made self-consistent in the hybrid from the ground state's magnetic order, with atoms held and without spin–orbit coupling. The less a crystal screens, the more exact exchange it needs. In our tests against 125 nonmagnetic solids' measured gaps, HSE06 was mostly nearer where PBE0 gave under 5 eV, which averaged 0.5 too wide. PBE0 was nearer above. Beyond 6.5 eV both fell short. The DFT code gives the levels and the moments, and our own scripts find the band edges among them."}, "notes": ["The DFT code calculated the crystal as relaxed in r²SCAN, with no atom moved, in B3LYP, which has 20% exact exchange at every range, with parameters fitted to molecules."], "values": {"band_gap_by_B3LYP_in_eV": 1.61}, "structure": {"cell": {"a": 5.918, "c": 10.937}, "sites": [["Cd", "4a", 0, 0, 0], ["Si", "4b", 0, 0, 0.5], ["As", "8d", 0.2905, 0.25, 0.125]], "relaxed_in": "r²SCAN", "starting_structure": "a calculated one from the Materials Project"}, "notes_on_the_results": {"notes": ["Band gap (B3LYP): 1.61 eV, direct, at Γ. r²SCAN's own gap is 1.09 eV, and direct."]}, "run_times": {"this_calculation": ["B3LYP single point with band energies (8 atoms, 75 k-points, bands at 4 k-points): 32 s on 16 vCPUs (AMD EPYC)."]}}